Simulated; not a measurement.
{"formula": "NaLiPo", "space_group": "P4/nmm", "property": "refractive index and optical absorption", "method": {"name": "r²SCAN with spin–orbit coupling, by independent particles, with the shift that would give HSE06's gap without the coupling, and without excitons, local fields or phonons", "program": "dft", "known_error": "In our tests it missed 15 measured gaps of compounds of Tl, Pb or Bi by 0.4 eV on average, mostly too low, and eight refractive indices were 4% too high."}, "notes": ["Each transition is smeared by 0.1 eV, which limits how well an onset is placed.", "The remaining notes are on the crystal's structure and ground state.", "Nearly all the compounds of Po from which the hull is built are copies of like elements' compounds, so a missing competing phase is likelier than usual.", "Without spin–orbit coupling, the gap in r²SCAN+rVV10 of a compound of Pb, Bi or Po can be far wider than the real one, as it is in PbTe and Bi₂Te₃.", "With spin–orbit coupling a gap in r²SCAN+rVV10 is usually too narrow, so it needn't be nearer the real one than the gap without."], "caution": "Some of these results are doubtful; see the notes after them.", "structure": {"origin_choice": 2, "cell": {"a": 4.615, "c": 7.499}, "sites": [["Na", "2c", 0.25, 0.25, 0.3431], ["Li", "2a", 0.75, 0.25, 0], ["Po", "2c", 0.25, 0.25, 0.7699]], "relaxed_in": "r²SCAN+rVV10", "starting_structure": "a guess, made by putting other elements into another crystal's structure, with its cell estimated from like compounds, by learned potentials and a fit to DFT's volumes"}, "values": {"refractive_index_at_long_wavelengths": 2.49, "electronic_permittivity": 6.22, "refractive_index_at_589_nm": 2.75, "refractive_index_at_589_nm_by_polarisation": {"across c": 2.73, "along c": 2.78}, "birefringence_at_long_wavelengths": 0.005, "birefringence_at_589_nm": 0.044, "abbe_number": null, "onset_of_direct_absorption_at_1_per_μm_eV": 1.4, "onset_above_band_gap_eV": 0.16, "onset_of_direct_absorption_at_10_per_μm_eV": 2.78, "direct_absorption_at_589_nm_per_μm": 5.1, "efficiency_of_an_ideal_solar_cell_0.5_μm_thick_by_direct_absorption_percent": 28.7}, "ground_state": {"method": "r²SCAN+rVV10", "program": "dft", "energy_above_hull_meV_per_atom": 0, "magnetic_order": "none"}, "notes_on_the_results": {"notes": ["Every transition is moved up by 0.02 eV, which without the coupling would make the least direct gap 1.95 eV, as in HSE06. The coupling narrows r²SCAN's least direct gap by 0.71 eV, to 1.22 eV, which the shift makes 1.24 eV. It narrows r²SCAN's band gap by 0.71 eV, and the same change turns the 1.95 eV in HSE06 into 1.24 eV.", "Some polarisation reaches 1 per μm at 1.34 eV, and at 1.48 eV all of them do, a spread of 0.15 eV. By axis, it is first reached at 1.34 eV across c and 1.48 eV along c.", "Up to 8 eV, the mean ε₂, smoothed by 0.1 eV, has a peak of 9.4 at 4.2 eV.", "Light of 589 nm lies above the direct gap, so the index there is the real part of a complex one, which we haven't tested and which can change fast with the wavelength. The mean index rises by 0.1829 from 656 to 486 nm, for an Abbe number of 9.6, which doesn't count, since the crystal absorbs at or near those wavelengths.", "Sunlight (AM1.5G) offers 38.0 mA/cm² above the band gap of 1.24 eV, of which a film 500 nm thick on a mirror, with no reflection at its front, absorbs 33.1. With only the radiative loss of a perfect absorber with that gap, a film's efficiency would be 28.7%.", "Without the coupling, by the same functional and shift, absorption would reach 1 per μm at 2.02 eV, which is 0.07 eV above its band gap of 1.95 eV; the spread between polarisations would be 0.25 eV; at 589 nm the absorption would be 1.6 per μm and the index 2.75; a film's efficiency would be 21.2%."]}, "run_times": {"this_property": ["r²SCAN single point, 2 runs (6 atoms): 5 s (75 k-points) and 11 s (256 k-points) on 4 vCPUs (Intel Xeon).", "r²SCAN single point with band energies, 2 runs (6 atoms, 75 k-points): 8 s (bands at 25 k-points) and 17 s (bands at 63 k-points) on 4 vCPUs (Intel Xeon).", "HSE06 single point with band energies (6 atoms, 75 k-points, bands at 5 k-points): 16 s on 16 vCPUs (Intel Xeon).", "r²SCAN+SOC single point with band energies (6 atoms, 75 k-points, with a search for the band edges over many further k-points): 29 s on 16 vCPUs (Intel Xeon).", "r²SCAN+SOC single point with independent-particle optics (6 atoms, 108 k-points, 13,500-point k-mesh for the optics, 60 empty bands): 27 min on 16 vCPUs (Intel Xeon).", "r²SCAN single point with independent-particle optics (6 atoms, 108 k-points, 13,500-point k-mesh for the optics, 30 empty bands): 2.5 min on 16 vCPUs (Intel Xeon).", "r²SCAN single point with independent-particle optics (6 atoms, 100 k-points, 30 empty bands, k·p interpolation between the k-points): 83 s on 4 vCPUs (Intel Xeon).", "Together these used 8.2 vCPU-hours."]}}